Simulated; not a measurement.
{"formula": "Bi(HSeO3)(SeO3)", "space_group": "Cc", "property": "point defect", "of": {"defect": "Bi vacancy"}, "method": {"name": "HSE06 supercell at one k-point, with the atoms held where r²SCAN+rVV10 left them after a search in PBEsol, and corrected for its size", "program": "VASP 6.6.1, with our DFT code for the band gap and the permittivities, and pydefect 0.10.1 for the correction", "known_error": "This sort of defect wasn't checked systematically, but donors' levels deeper than 0.1 eV were 0.3 eV from measured ones on average, and anion vacancies' 0.5 eV."}, "notes": ["Charges from +3 to −3 were calculated, in a supercell of 120 atoms whose images lie 10.5 Å apart. There, at one mean-value k-point, away from Γ, VASP relaxed 62 defect structures with PBEsol, and then, with r²SCAN+rVV10, the best at each charge that the defect held. A relaxation stops, often at its first step in the second functional, once it is predicted to gain under 4 meV more in the first or 8 meV in the second, and that gain is counted. One that runs out of steps may have up to 50 meV left. The size correction (after Kumagai and Oba) uses a static permittivity of 7 to 26 by axis.", "Each charge's spin was chosen at a k-point that splits degenerate levels, and in PBEsol unless another came close there, so a higher one may be the true one. Only the nearest neighbours are listed, so longer bonds may be left out.", "The remaining notes are on the crystal's structure and ground state.", "Without spin–orbit coupling, a wide gap in r²SCAN+rVV10 of an oxide of Bi is typically within about 10% of the measured edge of absorption.", "With spin–orbit coupling a gap in r²SCAN+rVV10 is usually too narrow, so it needn't be nearer the real one than the gap without."], "caution": "Some of these results are doubtful; see the notes after them.", "structure": {"cell": {"a": 5.585, "b": 6.73, "c": 15.044, "beta": 90.17}, "sites": [["Bi", "4a", 0, 0.2058, 0], ["H", "4a", -0.0855, -0.1336, 0.7089], ["Se", "4a", 0.4789, 0.1176, 0.1334], ["Se", "4a", 0.4879, 0.2472, 0.8471], ["O", "4a", 0.2166, 0.153, 0.4047], ["O", "4a", 0.2423, 0.2562, 0.6289], ["O", "4a", 0.2517, 0.3504, 0.9012], ["O", "4a", 0.2737, 0.2976, 0.1124], ["O", "4a", 0.4689, 0.0258, 0.0249], ["O", "4a", 0.5017, 0.4244, 0.7607]], "relaxed_in": "r²SCAN+rVV10", "starting_structure": "a calculated one from the Materials Project"}, "values": {"stable_charges": null, "transition_levels": null}, "ground_state": {"method": "r²SCAN+rVV10", "program": "our DFT code", "energy_above_hull_meV_per_atom": 7, "magnetic_order": "none"}, "notes_on_the_results": {"notes": ["The defect's levels aren't settled, since at a charge of +3, +2, 0 and −1 a run didn't finish or didn't settle. The study goes on without counting those runs of the defect, so none of the numbers below is settled.", "VASP then ran HSE06 on seven of the defect's structures and on the perfect cell, with the atoms held. Those are the states that were stable in r²SCAN or might become so, and the hybrid hasn't tested any other charge. The valence-band top is the perfect cell's highest level, moved by r²SCAN's step from its k-point to the true top, and the gap of 5.0 eV is HSE06's by our DFT code. These values leave out spin–orbit coupling, which narrows the ground state's gap by 0.36 eV.", "As the Fermi level rises through the gap, the defect's charge goes from +1 to −1, then −3. (+1/−1) lies 1.84 eV above the valence-band top and 3.16 eV below the conduction-band bottom. It takes more than one electron at once (negative U), and there the charge 0 lies 0.63 eV higher. (−1/−3) lies 1.94 eV above the valence-band top and 3.06 eV below the conduction-band bottom. It takes more than one electron at once (negative U), and there the charge −2 lies 0.30 eV higher.", "Counting from the valence-band top, the study from r²SCAN+rVV10's energies, in the same gap, has (+2/+1) at 0.14 eV; (+1/−2) unsettled at 1.66 eV; (−2/−3) at 2.09 eV. That study's energy at a charge of −2 isn't plain r²SCAN's, whose self-interaction tends to spread a carrier. The trapped hole's energy is taken from its orbital, as calculated in the same structure without that carrier.", "At a charge of −3, one O atom nearby moves 1.5 Å away from the site, and then has 1 Se at 1.68 Å, while one other O atom moves 1.1 Å. At a charge of −1, one O atom nearby moves 1.4 Å, and then has 1 O at 1.44 Å, while 3 other O atoms move 0.8 to 0.9 Å. At a charge of +1, with two unpaired electrons and 99% of the atoms' spin on two O, one O atom nearby moves 2.7 Å, into the empty site, and then has 1 O at 1.22 Å.", "At a charge of +2, HSE06 leaves a force of 1.6 eV/Å, net of any in the perfect cell, on an atom of a localised state that misses being stable by 0.16 eV, so that state might gain up to some tenths of an eV by relaxing. With self-interaction taken out, the study in r²SCAN traps a hole 2.09 eV from the valence-band top, at a charge of −2. Methods can differ by half an eV or more on such a carrier, even on one structure.", "At a charge of +3, +2, +1, 0 and −1 at least one starting structure didn't settle, or rearranged the whole cell, and is left out. At a charge of −1 or above, the vacancy's holes can bond the anions around it in many ways. So further starting structures brought those anions together, or moved one towards the empty site. The most promising new structures, if any, were also relaxed in r²SCAN+rVV10, and count where it finds them clearly lower. A still lower one isn't ruled out."]}, "run_times": {"this_property": ["Our DFT code, r²SCAN single point (20 atoms, 32 k-points): 10 s on 4 vCPUs (AMD EPYC).", "Our DFT code, r²SCAN single point (20 atoms, 144 k-points): 14 s on 16 vCPUs (AMD EPYC).", "Our DFT code, r²SCAN single point with band energies, 2 runs (20 atoms): 16 s (98 k-points, bands at 4 k-points) and 17 s (32 k-points, bands at 78 k-points) on 16 vCPUs (AMD EPYC).", "Our DFT code, r²SCAN single point with band energies, 2 runs (20 atoms, 32 k-points): 10 s (bands at 15 k-points) and 13 s (bands at 20 k-points) on 4 vCPUs (AMD EPYC).", "Our DFT code, HSE06 single point with band energies (20 atoms, 30 k-points, bands at 1 k-point): 10 min on 16 vCPUs (AMD EPYC).", "Our DFT code, r²SCAN DFPT Γ-point phonons, permittivity and Born charges with their ground state (20 atoms, 32 k-points, further k-points of its own for the field's response): 74 s on 16 vCPUs (AMD EPYC).", "pydefect, finite-size charge corrections, 82 runs: 2 to 10 s each on 4 vCPUs, summing to 4.6 min.", "Its runs, timed or not, include those on the perfect crystal, and the semilocal search for the defect's structures."]}}